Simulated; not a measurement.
{"formula": "LaCuFeO4(O2)", "space_group": "P1", "property": "orbital make-up of the electronic states", "method": {"name": "r²SCAN+U (U = 2.5 eV on Fe), with Löwdin's projections of the states", "program": "our DFT code", "known_error": "In our tests on eleven compounds of Cr to Ni, VASP's U, which acts on other orbitals than our DFT code's, gave the d states 1 to 9 points more of the valence edge, in one made the lowest empty state another band's, and moved the d states' centre up by up to 0.4 eV and the anion's p down by up to 0.6 in the five where those were compared, while another choice of orbitals often changes a share by 10 to 60% of itself."}, "notes": ["Our DFT code projects the states on free atoms' orbitals, made orthogonal by Löwdin's method, and our own script averages over energy, so counts and shares are approximate.", "A shell's centre is the mean energy of the middle 80% of its filled states, over all its element's atoms, and its marks are the means around their 10% and 90% points. Its count includes its share of the bonds, so a formally empty shell has one too.", "What a shell has below the lowest energy that is counted, as in the 2s bands of N, O and F, is left out, so its count can be short.", "Energies are from the valence-band top, and states are counted down to −12 eV. A shell may have gaps between its marks, so its centre is a mean and needn't be a level. Weight in a distant band can pull a mark far out, and the centre too.", "The U lowers the filled states of the shell that it acts on and raises the empty ones, so these figures depend on its size.", "The shares of the highest filled and the lowest empty state are means over any states that are degenerate with them. Those within 0.3 eV can differ, since a flatter band nearby can outweigh that state.", "The rest of the states lies in shells that aren't named, such as most elements' outer s, or in no orbital, as between the atoms. Most metals' empty p shells aren't projected on, so their neighbours' counts and shares take in part of that weight.", "The d shell of La is wide enough to take in part of the neighbours' states, so its weight in the filled states can be too high.", "The f shell of La is empty in the free atom, so its count is mixed in from other states, and its weight in the filled states depends much on the projection.", "The remaining notes are on the crystal's structure and ground state.", "r²SCAN binds monovalent Cu in oxides too weakly against divalent Cu and the metal, by about 0.1 eV for each Cu atom in our test against measurement. So it makes Cu₂O unstable against CuO and Cu, though the real one is stable.", "In our tests on oxides, the gap in r²SCAN with a U missed measured ones by 0.5 eV on average, and was about as often too wide as too narrow.", "r²SCAN+U can choose the wrong magnetic order, or give one to a crystal that really has none."], "values": {"filled_shells": {"La 5d": {"electrons_per_atom": 1.1, "centre_eV": -2.51, "lower_mark_eV": -5.8, "upper_mark_eV": -0.7}, "La 4f": {"electrons_per_atom": 0.2, "centre_eV": -1.56, "lower_mark_eV": -4.1, "upper_mark_eV": -0.3}, "Cu 3d": {"electrons_per_atom": 9.0, "centre_eV": -2.9, "lower_mark_eV": -4.9, "upper_mark_eV": -0.8}, "Fe 3d": {"electrons_per_atom": 5.7, "centre_eV": -4.98, "lower_mark_eV": -6.2, "upper_mark_eV": -1.1}, "O 2p": {"electrons_per_atom": 4.6, "centre_eV": -2.81, "lower_mark_eV": -6.9, "upper_mark_eV": -0.4}}, "shares_within_0.3_eV_of_the_valence_band_top_percent": {"O 2p": 74, "Cu 3d": 12, "Fe 3d": 9, "La 5d": 1, "La 4f": 1, "the rest": 3}, "shares_within_0.3_eV_of_the_conduction_band_bottom_percent": {"O 2p": 83, "Cu 3d": 11, "Fe 3d": 2, "La 5d": 2, "La 4f": 1, "the rest": 3}, "shares_of_the_highest_filled_state_percent": {"O 2p": 72, "Cu 3d": 12, "Fe 3d": 11, "La 5d": 1, "La 4f": 1, "the rest": 3}, "shares_of_the_lowest_empty_state_percent": {"O 2p": 88, "Cu 3d": 7, "La 5d": 2, "Fe 3d": 1, "the rest": 2}}, "structure": {"cell": {"a": 4.101, "b": 5.106, "c": 6.505, "alpha": 77.55, "beta": 76.06, "gamma": 72.42}, "sites": [["La", "1a", 0, 0, 0], ["Cu", "1a", 0.253, 0.1519, 0.4839], ["Fe", "1a", 0.7634, 0.7306, 0.6416], ["O", "1a", 0.2009, 0.428, 0.1009], ["O", "1a", 0.2183, 0.817, 0.6407], ["O", "1a", 0.2542, 0.4716, 0.2793], ["O", "1a", 0.5972, 0.8385, 0.9168], ["O", "1a", 0.6989, 0.9769, 0.3704], ["O", "1a", 0.9053, 0.3426, 0.6747]], "relaxed_in": "r²SCAN+U (U = 2.5 eV on Fe)", "starting_structure": "a calculated one from the Alexandria database"}, "ground_state": {"method": "r²SCAN+U", "program": "our DFT code", "energy_above_hull_meV_per_atom": 159, "magnetic_order": "antiferromagnetic"}, "run_times": {"this_property": ["Our DFT code, r²SCAN+U single point with density of states (18 atoms, 80 k-points, 864-point k-mesh for the density of states, spin-polarised): 5.6 min on 16 vCPUs (AMD EPYC)."]}}